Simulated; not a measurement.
{"formula": "SrCaPCl", "space_group": "P3m1", "property": "spin–orbit splittings at the band edges", "method": {"name": "r²SCAN with spin–orbit coupling", "program": "dft", "known_error": "In our tests on 11 semiconductors with no atom heavier than tellurium, r²SCAN's split-off energies were typically 5% under the measured ones (in Carrier and Wei, arXiv:cond-mat/0403409), while its gaps are usually too narrow, and its spin splittings have had only one test against measurement (Sakano et al., arXiv:1205.3005)."}, "notes": ["The bands, and so the gap, were made self-consistent with spin–orbit coupling, with no atom moved.", "The remaining notes are on the crystal's structure and ground state.", "The gap in r²SCAN+rVV10 is typically 20 to 30% too narrow, by our tests."], "structure": {"cell": {"a": 4.386, "c": 7.389}, "sites": [["Sr", "1a", 0, 0, 0], ["Ca", "1b", "1/3", "2/3", 0.3949], ["P", "1c", "2/3", "1/3", 0.229], ["Cl", "1b", "1/3", "2/3", 0.7675]], "relaxed_in": "r²SCAN+rVV10", "starting_structure": "a calculated one from the Alexandria database"}, "values": {"r²SCAN_gap_without_the_coupling_eV": 2.28, "r²SCAN_gap_with_the_coupling_eV": 2.26, "valence_top_at": "A", "conduction_bottom_at": "M", "valence_spin_splitting_meV": 0, "valence_spin_splitting_coefficient_α_eV_Å": "under 0.05", "conduction_spin_splitting_meV": 0, "conduction_spin_splitting_coefficient_α_eV_Å": "under 0.05"}, "ground_state": {"method": "r²SCAN+rVV10", "program": "dft", "energy_above_hull_meV_per_atom": 49, "magnetic_order": "none"}, "notes_on_the_results": {"notes": ["Without the coupling, neither edge is a threefold level that lies clear of the other bands, so no split-off energy is given.", "Spins at the valence edge: the band's two branches lie within 1 meV of each other. Near A they have no splitting that is linear in k, or one with a coefficient under 0.05 eV Å.", "Spins at the conduction edge: the band's two branches lie within 1 meV of each other. Near M they have no splitting that is linear in k, or one with a coefficient under 0.05 eV Å. The fit gives about 0.005, which is too small to be resolved here."]}, "run_times": {"this_property": ["r²SCAN single point, 2 runs (4 atoms): 3 s (81 k-points) and 4 s (375 k-points) on 4 vCPUs (AMD EPYC).", "r²SCAN single point with band energies, 3 runs (4 atoms, 81 k-points): from 5 s (bands at 70 k-points) to 6 s (bands at 32 k-points) on 4 vCPUs, summing to 16 s.", "r²SCAN+SOC single point with band energies (4 atoms, 81 k-points, with a search for the band edges over many further k-points): 4 s on 16 vCPUs (AMD EPYC).", "Together these used 2.6 vCPU-minutes."]}}